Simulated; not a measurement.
{"film": "amorphous In–Ga–Zn oxide (In:Ga:Zn = 1:4:1)", "defect": "one H in an oxygen vacancy", "method": "Plane-wave PAW DFT in VASP 6.6.1, with the potentials In_d, Ga_d_GW, Zn, O and H, at 450 eV, in a periodic amorphous cell of about 72 metal atoms, made self-consistent at the one k-point (¼, ¼, ¼). Each run begins with a rough one in PBEsol, which in a charged cell gives a BRMIX warning, as it starts from neutral atoms. Every run is a single point at a structure that r²SCAN relaxed in our DFT code, in a cell that a learned potential had quenched. A defect's structure is a minimum from a search about one site. It needn't be the lowest there, nor its charge the stable one. The cell has one defect for about 100 O, and a uniform background cancels any charge. Its O are matched to the perfect film's by the least movement, which also names any vacant site, and a distance from the defect is from the nearest of that site and its H. r²SCAN and LAK are meta-GGAs, and HSE06 is a screened hybrid. A quadrupole coupling, as NMR sees it, is C_Q = eQV_zz/h, where V_zz is the largest principal value in size of the electric field gradient at the nucleus, with the atoms at rest and no spin. η is that tensor's asymmetry, from 0 to 1, and near 1 the sign of C_Q means little. Q is 2.85783 for ²H, −25.58 for ¹⁷O, 772 for ¹¹⁵In, 107 for ⁷¹Ga and 122 for ⁶⁷Zn, in mb (Pyykkö, Mol. Phys. 116, 1328, 2018), the last good to 8%. The cores are frozen, so their polarisation is left out. The atoms described are any H, any hydroxyl's O, the nearest metal to any H on metal and, where electrons are trapped, the nearby metal or pair of metals whose spheres gain most s electrons in r²SCAN. Beside an H, those must also match the metals that hold the electrons in our DFT code. If that leaves no O or no metal, the most changed one is added, which is that within 4 Å whose 1s level the defect moves most, up or down. In, Ga and Zn count as bonded to O within 2.65, 2.35 and 2.5 Å, and to H within 2.45, 2.2 and 2.25, and H to O within 1.3.", "film's_making": "The film is modelled by 8 cubic, periodic and stoichiometric cells of 174 atoms, with no surface and no hydrogen of their own. A learned potential cooled each from a melt, at 10 K/ps from 1,900 to 700 K, at no pressure. r²SCAN relaxed the cells to zero pressure, though a cube keeps a shear stress of about 1 GPa, and aged them: it put a vacancy (neutral, and +2) or a proton at each O, or a hydride beside each metal atom, relaxed, undid that and relaxed again, and kept any form that was over 0.04 eV lower with no O–O or metal–metal bond. A wider search can still find lower ones. A sputtered or ALD film isn't made so, and its structure may differ.", "known_errors": "Against PySCF's r²SCAN with all electrons in 11 small molecules, the gradients at In, Ga and Zn were on average 10 to 12% too small with the usual potentials, and 2 to 4% with semicore ones, which free the next s and p shells. With either they were about 4% too small at O, and 3% too large at H. In four cells of amorphous InGaZnO₄, semicore potentials raised In's by 10%, Ga's by 9% and Zn's by 4%. No value here is corrected for that. In five defects' cells with the usual potentials, a cutoff of 600 eV or four k-points moved an element's in r²SCAN by under 1% on average. No larger cell was tried, and no second code has repeated a film.", "lab_check": "Against seven measured couplings of Zn, Ga and O in crystalline oxides and hydroxides, r²SCAN's median miss was 20%, which misses our bar of 15%, LAK's 20% and HSE06's 18%. r²SCAN's were 20 to 26% too small at three Ga, 43% at the one Zn, and up to 17% too large at three O. With semicore potentials, which we tried afterwards, its median miss was 18%. We found none at In or H, or in a film.", "series": "Quadrupole couplings: single H atoms in oxygen vacancies in amorphous In–Ga–Zn oxide (In:Ga:Zn = 1:4:1)", "cell": {"name": "cell 8, site 91", "atoms_with_no_defect": "In12 Ga48 Zn12 O102", "side_Å": 12.8, "film's_density_g/cm³": 5.53}, "charge": "−1", "hydrogen_is": "H on metal", "metals_about_the_vacant_site_in_the_perfect_film": "InGaZn", "atoms_within_4_Å_of_the_defect_or_described_below,_by_their_numbers_in_this_cell,_xyz_in_Å": "the vacant site: 0.30 -0.24 -0.25; H 173: 0.00 0.00 0.00; Ga 19: -0.93 0.62 -1.14; In 0: 1.95 0.41 0.70; O 74: 2.08 -1.20 -0.73; Zn 63: 0.49 -2.23 -1.19; O 87: -0.22 0.00 -2.75; O 145: 0.96 0.09 2.58; O 129: -2.15 0.63 1.61; O 150: -1.20 2.41 -0.62; Ga 57: -0.87 -0.09 2.77; O 101: -2.67 0.05 -1.17; O 147: 1.92 2.39 -0.02; O 134: -1.50 -1.73 2.14; O 158: -1.46 -2.75 -1.20; O 159: 2.48 1.16 -2.24; Ga 21: -2.46 2.32 0.87; Ga 55: 0.96 1.22 -3.55; O 140: 3.68 -0.61 1.23; Ga 23: -3.22 -1.02 1.57; Ga 56: -2.99 -1.72 -1.54; Ga 15: 3.76 -1.81 -0.14; O 90: 0.52 -3.00 -3.01; In 6: 0.94 -4.16 0.53", "about_this_form": ["A wider search in r²SCAN has since found a lower form at this site and charge.", "Its H is bonded as at charge +1, and metals nearby trap the two further electrons. Except in Ga-rich films with no In, such forms nearly always lie over their site's form at +1 in HSE06, even with the Fermi level at the conduction edge."], "nuclei": [{"nucleus": "²H of atom 173", "is": "an H on metal", "neighbours_(and_how_many_O_each_metal_has)": "Ga at 1.60 Å (3 O), In at 2.12 Å (5 O); nearest O at 2.51 and 2.75 Å", "C_Q_MHz": {"r²SCAN": 0.077, "LAK": 0.08, "HSE06": 0.078}, "η": {"r²SCAN": 0.11, "LAK": 0.1, "HSE06": 0.12}}, {"nucleus": "¹⁷O of atom 74", "is": "the most changed O within 4 Å", "neighbours_(and_how_many_O_each_metal_has)": "Ga at 1.88 Å (4 O), Zn at 1.95 Å (3 O), In at 2.16 Å (5 O)", "from_the_defect_Å": 2.08, "in_the_perfect_film": "Ga at 1.94 Å (4 O), Zn at 2.11 Å (5 O), In at 2.11 Å (4 O), Ga at 2.12 Å (6 O)", "moved_from_there_Å": 1.58, "in_the_perfect_film_in_r²SCAN": {"C_Q_MHz": 3.83, "η": 0.96}, "C_Q_MHz": {"r²SCAN": 4.7, "LAK": 4.49, "HSE06": 4.9}, "η": {"r²SCAN": 0.29, "LAK": 0.31, "HSE06": 0.27}}, {"nucleus": "⁷¹Ga of atom 19", "is": "the nearest metal to an H on metal", "neighbours": "O at 1.83, 1.87 and 1.88 Å; H at 1.60 Å; nearest metal Ga at 3.04 Å", "from_the_defect_Å": 1.6, "in_the_perfect_film": "O at 1.82, 1.85, 1.87 and 1.94 Å; nearest metal Zn at 2.77 Å", "moved_from_there_Å": 0.12, "in_the_perfect_film_in_r²SCAN": {"C_Q_MHz": 21.4, "η": 0.6}, "C_Q_MHz": {"r²SCAN": 15.3, "LAK": 15.3, "HSE06": 15.7}, "η": {"r²SCAN": 0.53, "LAK": 0.52, "HSE06": 0.48}}, {"nucleus": "¹¹⁵In of atom 6", "is": "a metal with a share of the trapped electrons", "neighbours": "O at 2.16, 2.16 and 2.17 Å; nearest metal Zn at 2.63 Å", "from_the_defect_Å": 4.05, "in_the_perfect_film": "O at 2.05, 2.07, 2.10 and 2.11 Å; nearest metal Ga at 3.27 Å", "moved_from_there_Å": 0.22, "s_electrons_gained_in_r²SCAN": 0.26, "in_the_perfect_film_in_r²SCAN": {"C_Q_MHz": 221, "η": 0.71}, "C_Q_MHz": {"r²SCAN": -297, "LAK": -312, "HSE06": -315}, "η": {"r²SCAN": 0.67, "LAK": 0.62, "HSE06": 0.65}}, {"nucleus": "⁶⁷Zn of atom 63", "is": "a metal with a share of the trapped electrons", "neighbours": "O at 1.95, 1.98 and 2.02 Å; nearest metal In at 2.63 Å", "from_the_defect_Å": 2.2, "in_the_perfect_film": "O at 1.96, 1.98, 2.06, 2.11 and 2.26 Å; nearest metal Ga at 2.77 Å", "moved_from_there_Å": 0.64, "s_electrons_gained_in_r²SCAN": 0.06, "in_the_perfect_film_in_r²SCAN": {"C_Q_MHz": -28.6, "η": 0.21}, "C_Q_MHz": {"r²SCAN": 25.0, "LAK": 25.4, "HSE06": 25.1}, "η": {"r²SCAN": 0.93, "LAK": 0.91, "HSE06": 0.97}}], "other_atoms_within_4_Å": {"columns": "the atom (and its neighbours), its distance from the defect in Å, C_Q in MHz in the perfect film in r²SCAN, the same here in r²SCAN, LAK and HSE06, and η here in r²SCAN", "rows": ["In 0 (5 O and 1 H, was 6 O) 2.02 -182 -185 -183 -196 0.36", "O 87 (Ga3, was Ga3Zn) 2.56 2.73 4.22 4.03 4.36 0.72", "O 145 (InGa2) 2.75 5.60 5.97 5.54 6.21 0.06", "O 129 (Ga3) 2.76 6.08 6.13 5.82 6.27 0.17", "O 150 (Ga3) 2.77 5.85 5.67 5.36 5.85 0.22", "Ga 57 (4 O) 2.90 16.6 16.8 16.9 17.6 0.04", "O 101 (InGa2) 2.92 5.21 4.97 4.74 5.13 0.49", "O 147 (InGa2, was InGa3) 3.07 1.82 4.27 4.05 4.42 0.36", "O 134 (Ga3) 3.14 4.83 4.36 4.10 4.49 0.52", "O 158 (Ga2Zn) 3.20 6.03 5.84 5.57 5.91 0.31", "O 159 (Ga3, was InGa2) 3.26 4.26 6.34 6.10 6.47 0.14", "Ga 21 (4 O) 3.49 -12.9 -14.7 -14.7 -15.2 0.76", "Ga 55 (5 O, was 4 O) 3.66 -22.5 -19.5 -19.6 -20.0 0.70", "O 140 (InGaZn) 3.71 5.65 4.53 4.07 4.80 0.29", "Ga 23 (5 O) 3.73 22.1 21.7 21.9 22.3 0.26", "Ga 56 (5 O) 3.78 9.1 10.4 10.8 11.1 0.73", "Ga 15 (4 O) 3.80 13.0 14.2 14.2 14.7 0.58", "O 90 (Ga2Zn) 3.90 5.34 6.13 5.89 6.23 0.83"]}, "run_times": ["r²SCAN ground state, with core levels and field gradients, in VASP, 2 runs (174 atoms): 799 to 846 s each on 16 vCPUs (AMD EPYC, Intel Xeon).", "LAK ground state, with core levels and field gradients, in VASP (174 atoms): 928 s on 16 vCPUs (Intel Xeon).", "HSE06 ground state, with core levels and field gradients, in VASP (174 atoms): 2,891 s on 16 vCPUs (Intel Xeon)."]}